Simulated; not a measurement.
{"formula": "Bi2Ge3O9", "space_group": "P6_3/m", "property": "band gap", "method": {"name": "HSE06, without phonons or spin–orbit coupling, but for the values that name the coupling", "program": "dft", "known_error": "In our tests on 56 compounds of Tl, Pb or Bi, HSE06 without spin–orbit coupling missed the measured gap by 0.5 eV on average, and was usually too wide."}, "notes": ["The change that spin–orbit coupling makes to the gap is from HSE06 made self-consistent with it.", "In our tests on 16 gaps under 4 eV, HSE06 with the coupling was 0.2 eV narrower than measured on average, and it can be 1 eV narrower in an ionic crystal."], "values": {"band_gap_eV": 4.53, "gap_type": "direct", "valence_top_at": "Γ", "conduction_bottom_at": "Γ", "least_direct_gap_eV": 4.53, "band_gap_with_spin_orbit_eV": 4.37, "least_direct_gap_with_spin_orbit_eV": 4.37}, "structure": {"cell": {"a": 7.002, "c": 9.903}, "sites": [["Bi", "4f", "1/3", "2/3", 0.0265], ["Ge", "6h", 0.2915, 0.0746, 0.25], ["O", "6h", 0.0663, 0.7999, 0.25], ["O", "12i", 0.0787, 0.6507, 0.603]], "relaxed_in": "r²SCAN", "starting_structure": "a measured one from the Crystallography Open Database"}, "ground_state": {"method": "r²SCAN", "program": "dft", "energy_above_hull_meV_per_atom": 21, "band_gap_eV": 3.71, "band_gap_with_spin_orbit_eV": 3.56, "magnetic_order": "none"}, "run_times": {"this_property": ["HSE06 single point (28 atoms, 18 k-points): 69 s on 16 vCPUs (AMD EPYC).", "HSE06+SOC single point (28 atoms, 18 k-points): 6.1 min on 32 vCPUs (AMD EPYC).", "Together these used 3.6 vCPU-hours."]}}